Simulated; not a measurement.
{"formula": "Ag2AsS3", "space_group": "Imm2", "property": "orbital make-up of the electronic states", "method": {"name": "r²SCAN, with Löwdin's projections of the states", "program": "our DFT code", "known_error": "In our tests on 61 crystals, our DFT code and VASP agreed within 0.05 eV on a centre and 1 point on a share nine times in ten, but another choice of orbitals often changes a share by 10 to 60% of itself, and typically moves a centre by 0.1 eV, or by 0.3 for an early metal's d and 0.7 for a metal's p."}, "notes": ["Our DFT code projects the states on free atoms' orbitals, made orthogonal by Löwdin's method, and our own script averages over energy, so counts and shares are approximate.", "A shell's centre is the mean energy of the middle 80% of its filled states, over all its element's atoms, and its marks are the means around their 10% and 90% points. Its count includes its share of the bonds, so a formally empty shell has one too.", "Energies are from the Fermi level, and states are counted down to −12 eV, or −17 for As 4s, As 4p and S 3p. A shell may have gaps between its marks, so its centre is a mean and needn't be a level. Weight in a distant band can pull a mark far out, and the centre too.", "Densities of states are of both spins, and are converged to about 5%, except beside narrow peaks and in dips. Those at the Fermi level are averaged over about 0.1 eV, so beside a steep edge they take in its tail.", "The rest of the states lies in shells that aren't named, such as most elements' outer s, or in no orbital, as between the atoms. Most metals' empty p shells aren't projected on, so their neighbours' counts and shares take in part of that weight."], "values": {"filled_shells": {"Ag 4d": {"electrons_per_atom": 9.8, "centre_eV": -3.11, "lower_mark_eV": -4.4, "upper_mark_eV": -1.3}, "As 4s": {"electrons_per_atom": 1.6, "centre_eV": -11.87, "lower_mark_eV": -15.5, "upper_mark_eV": -4.5}, "As 4p": {"electrons_per_atom": 2.7, "centre_eV": null, "lower_mark_eV": null, "upper_mark_eV": -1.6}, "S 3p": {"electrons_per_atom": 4.7, "centre_eV": -3.16, "lower_mark_eV": -6.1, "upper_mark_eV": -0.5}}, "states_at_the_fermi_level_per_eV_per_atom": 0.25, "mean_states_per_eV_per_atom_in_ranges_from_the_fermi_level": {"−1.5 to 0 eV": 0.74, "−0.3 to 0 eV": 0.67, "0 to 0.3 eV": 0.083, "0 to 1.5 eV": 0.075}, "shares_at_the_fermi_level_percent": {"S 3p": 60, "Ag 4d": 22, "As 4p": 9, "As 4s": 5, "the rest": 5}, "states_at_the_fermi_level_per_eV_per_atom_of_its_element": {"Ag 4d": 0.17, "As 4s": 0.076, "As 4p": 0.13, "S 3p": 0.3}}, "structure": {"cell": {"a": 4.353, "b": 11.466, "c": 5.441}, "sites": [["Ag", "4d", 0, 0.3434, 0], ["As", "2a", 0, 0, 0.0198], ["S", "2b", 0, 0.5, 0.3392], ["S", "4d", 0, 0.1551, 0.2607]], "relaxed_in": "r²SCAN", "starting_structure": "a calculated one from the Alexandria database"}, "ground_state": {"method": "r²SCAN", "program": "our DFT code", "energy_above_hull_meV_per_atom": 38, "magnetic_order": "none"}, "notes_on_the_results": {"notes": ["Part of As 4p lies far down, among the s bands, which pull its lower mark down to −13.3 eV, and can pull its centre too, which comes out at −5.95 eV, so neither is given as a value.", "Within 1.5 eV of the Fermi level the density of states, per eV and atom and averaged over about 0.1 eV, is highest (0.95) at the lower end of that range. Within 1.5 eV of the Fermi level it is lowest (0.064) at +0.80 eV."]}, "run_times": {"this_property": ["Our DFT code, r²SCAN single point with density of states (6 atoms, 9×9×9 k-mesh, 16×16×16 k-mesh for the density of states): 34 s on 16 vCPUs (AMD EPYC)."]}}